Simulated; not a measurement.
{"formula": "Ti2PdAu", "space_group": "P4/mmm", "property": "magnetic ordering temperature, exchange couplings and magnons", "method": {"name": "r²SCAN linear response, with a classical Monte Carlo", "program": "The DFT code and UppASD 6.0.2"}, "notes": ["The spins are turned slightly, with all the electrons free to relax, and the energy is mapped on E = −Σ J e·e over pairs of unit vectors, so a positive J favours parallel spins.", "The Curie–Weiss temperature is much rougher than an ordering temperature, and can have the wrong sign where couplings compete.", "A coupling's neighbours are the number of such pairs that an atom of its first site has, on average.", "The values leave out spin–orbit coupling.", "The remaining notes are on the crystal's structure and ground state.", "r²SCAN can give a metal moments that are too large, or that the real one lacks, and can choose the wrong order."], "caution": "Some of these results are doubtful; see the notes after them.", "structure": {"cell": {"a": 4.009, "c": 3.998}, "sites": [["Ti", "2e", 0, 0.5, 0.5], ["Pd", "1a", 0, 0, 0], ["Au", "1c", 0.5, 0.5, 0]], "relaxed_in": "r²SCAN", "starting_structure": "a calculated one from the Alexandria database"}, "values": {"neel_temperature_K": 154, "mean_field_temperature_K": 339, "curie_weiss_temperature_K": 274, "model_keeps_the_order": true, "magnon_bandwidth_meV": 538, "mean_spins_with_what_they_induce_μB": {"Ti": 0.97}, "chief_couplings": [{"pair": "Ti–Ti", "distance_Å": 2.83, "neighbours": 4, "spins": "parallel", "J_meV": 29.1}, {"pair": "Ti–Ti", "distance_Å": 4.01, "neighbours": 4, "spins": "parallel", "J_meV": -5.4}, {"pair": "Ti–Ti", "distance_Å": 4.01, "neighbours": 2, "spins": "opposed", "J_meV": -0.3}, {"pair": "Ti–Ti", "distance_Å": 4.9, "neighbours": 8, "spins": "opposed", "J_meV": -1.7}, {"pair": "Ti–Ti", "distance_Å": 5.66, "neighbours": 4, "spins": "parallel", "J_meV": -5.9}, {"pair": "Ti–Ti", "distance_Å": 5.66, "neighbours": 4, "spins": "opposed", "J_meV": 1.6}, {"pair": "Ti–Ti", "distance_Å": 5.66, "neighbours": 4, "spins": "opposed", "J_meV": -0.3}, {"pair": "Ti–Ti", "distance_Å": 6.34, "neighbours": 8, "spins": "parallel", "J_meV": 1.6}, {"pair": "Ti–Ti", "distance_Å": 8.5, "neighbours": 4, "spins": "parallel", "J_meV": -1.7}]}, "ground_state": {"method": "r²SCAN", "program": "dft", "energy_above_hull_meV_per_atom": 45, "magnetic_order": "antiferromagnetic"}, "notes_on_the_results": {"notes": ["In this calculation it is a metal.", "All of one atom's couplings add up to: Ti +87.6 meV. In such a sum each counts as positive where it favours this order. The model fades them out between 12 and 24 Å, and each sum is of the faded ones, though the chief couplings are given whole. In the model, parallel spins lie 8.4 meV per spin above this order, with the structure held.", "In the model this order is stable against every small turn, so no spiral, canting or other order lies lower.", "Moments this small change their size as they turn, which the model leaves out, so the temperatures may be wrong by a factor of two or more. Couplings that oppose this order cancel 48% of those that favour it. The Monte Carlo's figure is sensitive to errors in that share.", "The magnons are from linear spin-wave theory without anisotropy, and long waves travel at 14 km/s in the fastest direction. The long waves' speed in the slowest direction couldn't be settled. But the long waves depend too much on distant couplings for that to be given as a value. The higher magnons would be broadened by the electrons' spin flips. The model holds these small moments at a fixed size, so its magnons may be far off.", "The response is on a k-mesh of 864 points, with a smearing of 0.1 eV.", "A metal's distant couplings converge slowly. In our test on 142 metals of up to 16 atoms, by the force theorem, a k-mesh 1.5 times as fine, with the couplings faded out by 36 Å, changed the mean-field temperature by a median 1%. It changed those stiffnesses and magnon speeds that we would give as values by a median 3%, and one in ten by over 14%, and it reversed the order's stability against small turns in 9 of the metals."]}, "run_times": {"this_property": ["r²SCAN single point (8 atoms, 128 k-points, spin-polarised, light settings): 15 s on 4 vCPUs (Intel Xeon).", "r²SCAN single point with exchange couplings (8 atoms, 864 k-points, spin-polarised): 7.2 min on 8 vCPUs (Intel Xeon).", "UppASD, classical Heisenberg Monte Carlo temperature scan with the model's ground state and spin waves (4 spins and 3,568 couplings per cell, supercells of some thousands of spins): 6.8 min on 4 vCPUs (AMD EPYC).", "Together these used 85 vCPU-minutes."]}}